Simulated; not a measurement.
{"formula": "La2Pd2GeAs", "space_group": "P-6m2", "property": "optical response and colour of a metal", "method": {"name": "r²SCAN", "program": "dft", "known_error": "In our tests on 21 metals, its reflectance near 633 nm missed the measured one by 4 percentage points in the median, but by 19 to 28 in copper, TiN and AuAl₂, and in an earlier test by 38 in VN."}, "notes": ["The spectrum is that of independent particles, without local fields or spin–orbit coupling. The free electrons' damping isn't calculated, but taken as 0.1 eV. The transitions between bands are smeared by 0.1 eV, and their lifetimes, which would smooth peaks and dips, are left out.", "A reflectance is a flat surface's at normal incidence, and the colour is that of its mirror reflection in daylight. They and ε are means over polarisations. The film is free-standing and has that mean ε, and the sunlight is AM1.5G. The sphere is far smaller than the wavelength, and a value for a range is a mean over photon energy. The dip is the lowest clear local minimum from 390 to 750 nm, and its place is only rough.", "r²SCAN misplaces the f levels of La, so the transitions from or to them are unreliable.", "The lowest plasmon is taken as the first energy at which ε₁ rises through zero with an ε₂ under 2, or under 5 if that zero is sharp. The strongest peak of energy loss can lie far higher. Over 8 eV ε₁ often grazes zero, so the plasmon can be many eV wide, and another zero could have counted. Its energy hasn't been tested against measurement."], "structure": {"cell": {"a": 4.371, "c": 8.28}, "sites": [["La", "2g", 0, 0, 0.2488], ["Pd", "1c", "1/3", "2/3", 0], ["Pd", "1f", "2/3", "1/3", 0.5], ["Ge", "1d", "1/3", "2/3", 0.5], ["As", "1e", "2/3", "1/3", 0]], "relaxed_in": "r²SCAN", "starting_structure": "a calculated one from the Open Quantum Materials Database"}, "values": {"unscreened_plasma_energy_of_free_electrons_eV": 3.06, "least_unscreened_plasma_energy_over_polarisations_eV": 1.28, "polarisation_of_plasmon_and_onset": "across c", "lowest_plasmon_eV": 13.31, "interband_onset_eV": null, "reflectance_percent": {"450 nm": 37, "550 nm": 35, "633 nm": 44, "650 nm": 45}, "permittivity_at_633_nm": {"ε1": 0.86, "ε2": 12}, "dip_in_reflectance": {"wavelength_nm": 520, "reflectance_percent": 33}, "interband_ε2": {"0.5 eV": 18, "0.75 eV": 25, "1 eV": 27, "1.25 eV": 20, "1.5 eV": 18, "2 eV": 12, "3 eV": 10, "5 eV": 8.0}, "colour_CIELAB": {"L*": 67, "a*": 8, "b*": 1, "C*": 8}, "sunlight_absorbed_by_an_opaque_piece_percent": 52, "daylight_through_a_10_nm_film_percent": 43, "width_of_hyperbolic_range_eV": 0.12, "absorption_of_a_small_sphere_in_water_um2_per_um3": {"400 to 700 nm": 17, "700 to 1350 nm": 6.8}, "mean_interband_ε2_from_800_to_2500_nm": 23}, "ground_state": {"method": "r²SCAN", "program": "dft", "energy_above_hull_meV_per_atom": 23, "magnetic_order": "none"}, "notes_on_the_results": {"notes": ["The free electrons' plasma energy is 3.06 eV (3.6 across c and 1.3 along c). The plasmon is given for light polarised across c, where the crystal conducts best. That polarisation's ε₁ first rises through zero at 0.71 eV, but with an ε₂ of 34 that is too damped to count as a plasmon. The lowest zero that is sharp, or has little loss, is the plasmon at 13.31 eV.", "Up to 8 eV, the mean ε₂ of the transitions between bands has local peaks of 28 at 0.9 eV and 13 at 3.6 eV. For light polarised across c, the ε₂ of the transitions between bands is already over 1 at 0.3 eV, the lowest energy that is looked at, so no onset is given. A clear window, in which it stays under 1 just above the plasmon, is looked for only where the plasmon lies under 5 eV.", "At 633 nm, by axis, ε is 0.66 + 9.7i across c and 1.3 + 18i along c. Depending on the polarisation, it reflects 40% across c and 51% along c, a contrast of 10 points by the unrounded values.", "Between 0.5 and 5 eV, a small sphere of it in water absorbs with its most prominent peak at 2.20 eV, where its cross-section for each volume is 19 μm² per μm³ and ε is −0.81 + 10i for the polarisation that absorbs most. By 5 eV that cross-section has risen further, to 58. The sphere's plasmon needs ε₁ near −3.5 and a small ε₂.", "From 0.3 eV, the lowest energy that is looked at, to 0.42 eV the crystal is hyperbolic: ε₁ is negative for one polarisation and positive for another, and in both larger in size than ε₂. The loss matters least at 0.30 eV, where ε is −99 + 75i across c and 10 + 6.2i along c. Its upper end is set by the negative ε₁, and just beyond it ε is −38 + 39i across c."]}, "run_times": {"this_property": ["r²SCAN single point with independent-particle optics (6 atoms, 600 k-points, 117 bands, k·p interpolation between the k-points): 1.8 min on 4 vCPUs (AMD EPYC)."]}}